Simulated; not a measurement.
{"material": "HfO2 with S on 6.25% of the anion sites, stress-free", "series": ["Fluorite oxides with 4 S on anion sites, in a cell of 32 formula units, stress-free: the host changes", "HfO2 with n S on anion sites, in a cell of 32 formula units, stress-free: the number n changes"], "method": "Plane-wave PAW DFT in our DFT code, with static nuclei, in a neutral periodic cell of 32 formula units, Hf32O60S4. Structures were searched with the learned potential PET-MAD, which also proposed the steps, and relaxed on r²SCAN+rVV10's forces at the k-point (¼, ¼, ¼). Values in r²SCAN, PBEsol and LDA are each relaxed again in that functional, on its own lattice, and HSE06's are single points on the r²SCAN+rVV10 structures. Energies, gaps and charges are taken on four k-points that include Γ, after a search for lower electronic states, which also tries spin in the main method, and in the others if the gap is narrow. A gap is between the last filled and the first empty level there, a defect's included. The smooth cutoff is centred at 570 eV, or 510 eV in HSE06. The cell's edges are free and its angles held. The polar phase's long axis is a, its polar and spacer layers alternate along b, and its polar axis is c. Space groups are those of the pure oxides. The starting state was tested for a plateau by relaxing its atoms further, towards 0.001 eV/Å, and then its cell if they moved, and any fall of over 0.5 meV per formula unit was kept. The reversed states and any minimum on a route weren't tested so. Coordinations are Hoppe's effective ones, with their weighted bond lengths. The dopants' and vacancies' sites aren't searched again in the reversed state, so it can differ in energy. Uniform reversal is a climbing elastic band on which the rows of anions along c are held in step, as is the ions' net shift along a and b. The atoms are otherwise free. A barrier is its top over the starting state. That top wasn't tested for a second unstable direction, so a lower way may lie beside it. The polarisation is half the charge that a reversal moves along c, by Berry phases. Those phases, and the images' and the reversed state's energies, are at (¼, ¼, ¼). The steepest slope is the field along c at which the band's own path would run downhill throughout. Nothing is relaxed in a field, so it only estimates the intrinsic coercive field. Real films switch by nuclei and moving walls, at lower fields. The free path holds no atoms, and its barrier depends on the cell's size. It was searched with PET-MAD, on which its way between the saddles rests. The other methods have only the saddle that is highest in the main one.", "known_errors": ["The checks against measurements give mean differences, for r²SCAN+rVV10 unless another method is named. Our marks were set beforehand. A value's is in brackets, and changes between compositions or stresses have to be within 50% of their size, with 80% going the right way.", "The polarisation by the tetragonal route, against spontaneous ones inferred from Y-doped HfO2 films: 12% off on 3 values (mark 20%). This met our marks.", "That polarisation, against √3 times the remanent one of (111) HfO2 films with Ce, Y or Zr: 2.1 times as large on 5 values (mark 20%); the changes are 46% off; 2 of 2 go the right way. This missed our marks. A remanent value counts only the part of a film that is polar and switches.", "The steepest slope of a uniform reversal's energy against its polarisation, on the route where it's least, against the coercive fields along c of (111) HfO2 films with Ce, Y or Zr: 7.7 times as large on 5 values (mark 50%). This missed our marks. Films switch by nuclei and moving walls.", "Barriers have no measured values. Other dopants weren't checked, nor the effects of vacancies or strain.", "VASP's r²SCAN+rVV10 differs by 4% on 22 barriers (of 74 meV per formula unit on average).", "In undoped crystals, on 24 barriers (of 106 meV per formula unit on average), the differences from the RPA are 5% for r²SCAN+rVV10, 7% for r²SCAN, 5% for PBEsol, 9% for LDA and 12% for HSE06.", "The free path is searched twice, the second time harder, and the lower sound one is kept. ", "Our DFT code warns that the Berry phases' mesh is coarse, but 2×2×4 k-points changed 15 polarisations by 0.3% at most.", "Another quasi-random arrangement of the dopants changed 48 uniform barriers by 11% on average, and 37 meV per formula unit at most."], "doubts": ["Some of these results are doubtful; see the notes after them."], "starting_state": {"r²SCAN+rVV10": {"a_b_c_A": [5.286, 5.101, 5.064], "volume_per_cation_site_A3": 34.14, "by_element": {"Hf": {"coordination": 6.5, "bond_A": 2.146, "bader_charge_e": 2.7}, "O": {"coordination": 3.4, "bond_A": 2.139, "bader_charge_e": -1.36}, "S": {"coordination": 3.5, "bond_A": 2.512, "bader_charge_e": -1.16}}, "mean_anion_shifts_from_fluorite_A": {"tetragonal_along_a": 0.375, "polar_along_c": 0.352, "antipolar_along_c": 0.361}}, "gap_eV": {"r²SCAN+rVV10": 3.19, "HSE06": 4.03}}, "uniform_reversal": {"by the tetragonal structure": {"motion": "The threefold oxygens go back through their fluorite sites, and the same layers end polar.", "barrier_meV_per_formula_unit": {"r²SCAN+rVV10": 121.8, "r²SCAN": 107.4, "PBEsol": 116.9, "LDA": 129.8, "HSE06": 100.4}, "polarisation_uC_per_cm2": {"r²SCAN+rVV10": 64.0, "r²SCAN": 61.6, "PBEsol": 63.7, "LDA": 66.1}, "steepest_slope_as_a_field_there_and_back_MV_per_cm": {"r²SCAN+rVV10": [22.6, 22.6], "r²SCAN": [17.1, 17.2], "PBEsol": [18.0, 18.0], "LDA": [25.9, 26.5]}, "reversed_state's_energy_meV_per_formula_unit": {"r²SCAN+rVV10": 0.0, "r²SCAN": 0.0, "PBEsol": 0.0, "LDA": 0.0}, "r²SCAN+rVV10": {"tetragonal_minimum": "a distorted one, in which only 25% of the Hf and Zr that could have eight bonds keep them", "anions'_mean_travel_against_the_cations_A": 0.704, "effective_charge_of_an_anion_over_that_travel_e": -1.93, "images": {"charge_switched_uC_per_cm2": [0.0, 9.0, 17.6, 25.9, 33.5, 40.6, 49.3, 58.2, 64.0, 70.0, 79.0, 87.5, 94.5, 102.0, 110.4, 118.9, 127.9], "energy_meV_per_formula_unit": [0.0, 17.1, 56.3, 92.5, 115.0, 121.8, 111.8, 83.0, 71.6, 83.1, 111.8, 121.6, 114.6, 92.3, 56.2, 17.1, 0.0], "largest_force_left_eV_per_A": 0.08}}, "top": {"r²SCAN+rVV10": {"a_b_c_A": [5.35, 5.155, 5.116], "volume_per_cation_site_A3": 35.28, "by_element": {"Hf": {"coordination": 5.8, "bond_A": 2.117, "bader_charge_e": 2.7}, "O": {"coordination": 3.0, "bond_A": 2.112, "bader_charge_e": -1.36}, "S": {"coordination": 3.6, "bond_A": 2.499, "bader_charge_e": -1.17}}, "mean_anion_shifts_from_fluorite_A": {"tetragonal_along_a": 0.368, "polar_along_c": 0.133, "antipolar_along_c": 0.111}}, "gap_eV": {"r²SCAN+rVV10": 2.86, "HSE06": 3.67}}}, "with the layers changing roles": {"motion": "The spacer layers turn polar as the polar ones turn into spacers. Halfway is the Pbcn structure, or the tetragonal one where the antipolar shift vanishes.", "barrier_meV_per_formula_unit": {"r²SCAN+rVV10": 105.9, "PBEsol": 102.5, "HSE06": 64.2}, "HSE06_along_the_band": {"about": "The r²SCAN+rVV10 top is image 4, where the start is 0. HSE06 was run on each inner image whose r²SCAN+rVV10 energy over the start is positive and exceeds 80% of HSE06's at that top, and its highest counts as its top. Its own path wasn't relaxed.", "energy_by_image_meV_per_formula_unit": {"2": 39.5, "3": 62.8, "4": 64.2, "5": 46.5, "6": 19.5, "7": -2.1, "8": 1.8, "9": 20.2, "10": 40.0, "11": 54.4, "the band's end": 61.6}}, "polarisation_uC_per_cm2": {"r²SCAN+rVV10": 53.2, "PBEsol": 53.7, "LDA": 56.6}, "steepest_slope_as_a_field_there_and_back_MV_per_cm": {"r²SCAN+rVV10": [15.9, 15.6], "PBEsol": [14.9, 15.1]}, "reversed_state's_energy_meV_per_formula_unit": {"r²SCAN+rVV10": 77.9, "PBEsol": 70.6, "LDA": 82.0}, "no_field": "In LDA the band takes another way, or is too irregular for one.", "antipolar_shift_near_halfway_A": {"r²SCAN+rVV10": 0.35, "PBEsol": 0.35, "LDA": 0.2}, "r²SCAN+rVV10": {"anions'_mean_travel_against_the_cations_A": 0.585, "effective_charge_of_an_anion_over_that_travel_e": -1.94, "images": {"charge_switched_uC_per_cm2": [0.0, 11.0, 23.4, 37.0, 49.8, 57.8, 64.3, 69.7, 75.0, 81.1, 89.0, 98.1, 106.5], "energy_meV_per_formula_unit": [0.0, 16.7, 57.5, 92.3, 105.9, 97.7, 78.8, 62.8, 62.9, 71.3, 78.8, 81.0, 77.9], "largest_force_left_eV_per_A": 0.06}}, "top": {"r²SCAN+rVV10": {"a_b_c_A": [5.521, 5.108, 5.154], "volume_per_cation_site_A3": 36.34, "by_element": {"Hf": {"coordination": 5.6, "bond_A": 2.101, "bader_charge_e": 2.7}, "O": {"coordination": 2.9, "bond_A": 2.097, "bader_charge_e": -1.36}, "S": {"coordination": 3.3, "bond_A": 2.472, "bader_charge_e": -1.17}}, "mean_anion_shifts_from_fluorite_A": {"tetragonal_along_a": 0.471, "polar_along_c": 0.093, "antipolar_along_c": 0.305}}, "gap_eV": {"r²SCAN+rVV10": 3.25, "HSE06": 4.06}}}, "across the cation planes": {"motion": "The threefold oxygens go on through a plane of cations, by the Pbcm structure. That moves charge the opposite way to the other two routes.", "barrier_meV_per_formula_unit": {"r²SCAN+rVV10": 91.4, "r²SCAN": 98.7, "PBEsol": 91.9, "LDA": 90.5, "HSE06": 108.9}, "polarisation_uC_per_cm2": {"r²SCAN+rVV10": 54.9, "r²SCAN": 56.5, "PBEsol": 55.3, "LDA": 54.8}, "steepest_slope_as_a_field_there_and_back_MV_per_cm": {"r²SCAN": [12.7, 12.7], "PBEsol": [12.5, 12.4], "LDA": [12.9, 12.9]}, "reversed_state's_energy_meV_per_formula_unit": {"r²SCAN+rVV10": -0.1, "r²SCAN": -0.1, "PBEsol": -0.2, "LDA": -0.2}, "r²SCAN+rVV10": {"anions'_mean_travel_against_the_cations_A": 0.561, "effective_charge_of_an_anion_over_that_travel_e": -2.08, "images": {"charge_switched_uC_per_cm2": [0.0, 7.1, 16.6, 28.3, 41.2, 54.8, 68.6, 81.4, 93.1, 102.6, 109.7], "energy_meV_per_formula_unit": [0.0, 8.0, 30.9, 59.6, 82.5, 91.2, 82.5, 59.5, 30.8, 8.0, -0.1], "largest_force_left_eV_per_A": 0.04}}, "top": {"r²SCAN+rVV10": {"a_b_c_A": [5.329, 5.035, 5.031], "volume_per_cation_site_A3": 33.75, "by_element": {"Hf": {"coordination": 6.1, "bond_A": 2.131, "bader_charge_e": 2.69}, "O": {"coordination": 3.2, "bond_A": 2.118, "bader_charge_e": -1.36}, "S": {"coordination": 3.9, "bond_A": 2.571, "bader_charge_e": -1.18}}, "mean_anion_shifts_from_fluorite_A": {"tetragonal_along_a": 0.379, "polar_along_c": 0.629, "antipolar_along_c": 0.629}}, "gap_eV": {"r²SCAN+rVV10": 3.14, "HSE06": 3.97}}}}, "easiest_uniform_route": {"r²SCAN+rVV10": "across the cation planes", "PBEsol": "across the cation planes", "HSE06": "with the layers changing roles"}, "lowest_free_path_found": {"search": "PET-MAD relaxed 14 paths, towards 3 reversed states. The one that was kept, by its r²SCAN+rVV10 top, began as the route across the cation planes, taken by single rows of oxygen. It has 5 high summits in PET-MAD, of which r²SCAN+rVV10 refined 1.", "barrier_meV_per_formula_unit": {"r²SCAN+rVV10": 30.1, "r²SCAN": 28.6, "PBEsol": 27.6, "LDA": 30.0, "HSE06": 30.8}, "PET-MAD": {"deepest_well_on_the_way_under_both_polar_states_meV_per_formula_unit": 28}, "r²SCAN+rVV10": {"barrier_eV_per_cell": 0.96, "barrier_over_the_lowest_uniform_one": 0.33, "rows_of_oxygen_at_the_top": {"under a fifth of the way": 0, "on their way": 5, "over four fifths of the way": 3}}, "top": {"r²SCAN+rVV10": {"a_b_c_A": [5.294, 5.077, 5.1], "volume_per_cation_site_A3": 34.27, "by_element": {"Hf": {"coordination": 6.4, "bond_A": 2.141, "bader_charge_e": 2.69}, "O": {"coordination": 3.3, "bond_A": 2.132, "bader_charge_e": -1.36}, "S": {"coordination": 3.6, "bond_A": 2.531, "bader_charge_e": -1.17}}, "mean_anion_shifts_from_fluorite_A": {"tetragonal_along_a": 0.342, "polar_along_c": 0.767, "antipolar_along_c": 0.76}}, "gap_eV": {"r²SCAN+rVV10": 3.27, "HSE06": 4.12}}}, "changes": {"from": "HfO2, stress-free", "the barrier to uniform reversal by the tetragonal structure, in meV per formula unit": {"r²SCAN+rVV10": 36.2, "r²SCAN": 22.8, "PBEsol": 37.1, "LDA": 50.9, "HSE06": 20.2, "methods_agree_on_the_sign": "yes"}, "the barrier to uniform reversal with the layers changing roles, in meV per formula unit": {"methods_agree_on_the_sign": "yes among these, but there is no value in r²SCAN and LDA"}, "the barrier to uniform reversal across the cation planes, in meV per formula unit": {"r²SCAN+rVV10": -76.3, "r²SCAN": -83.3, "PBEsol": -78.6, "LDA": -75.7, "HSE06": -91.2, "methods_agree_on_the_sign": "yes"}, "the barrier on the lowest free path found, in meV per formula unit": {"r²SCAN+rVV10": -30.8, "r²SCAN": -36.8, "PBEsol": -32.4, "LDA": -29.7, "methods_agree_on_the_sign": "yes"}, "the polarisation that reverses by the tetragonal structure, in μC/cm²": {"r²SCAN+rVV10": 10.1, "r²SCAN": 9.4, "PBEsol": 9.3, "LDA": 9.2, "methods_agree_on_the_sign": "yes"}, "the polarisation that reverses across the cation planes, in μC/cm²": {"r²SCAN+rVV10": -13.3, "r²SCAN": -12.8, "PBEsol": -12.4, "LDA": -12.6, "methods_agree_on_the_sign": "yes"}}, "r²SCAN+rVV10_structure_at_the_top_across_the_cation_planes": {"cell_A": [[10.657, 0.0, 0.0], [0.0, 10.07, 0.0], [0.0, 0.0, 10.062]], "fractional_positions": {"Hf": "0.0197 0.0073 0.9838; 0.9999 0.0248 0.4774; 0.9833 0.2390 0.2190; 0.9848 0.2432 0.7405; 0.0141 0.5090 0.9873; 0.0049 0.5140 0.4732; 0.9840 0.7422 0.2285; 0.9871 0.7458 0.7401; 0.2324 0.0042 0.2212; 0.2303 0.0433 0.7273; 0.2689 0.2433 0.9879; 0.2620 0.2433 0.4584; 0.2276 0.5050 0.2202; 0.2309 0.5073 0.7589; 0.2686 0.7438 0.9933; 0.2578 0.6845 0.4882; 0.5175 0.0043 0.9918; 0.5197 0.0433 0.4857; 0.4811 0.2432 0.2252; 0.4880 0.2434 0.7547; 0.5222 0.5051 0.9929; 0.5190 0.5073 0.4541; 0.4814 0.7437 0.2197; 0.4921 0.6843 0.7249; 0.7302 0.0072 0.2293; 0.7501 0.0248 0.7357; 0.7667 0.2391 0.9941; 0.7652 0.2432 0.4725; 0.7358 0.5089 0.2257; 0.7451 0.5140 0.7398; 0.7660 0.7423 0.9845; 0.7628 0.7458 0.4730", "O": "0.1256 0.1512 0.1056; 0.1163 0.1535 0.3526; 0.1219 0.1696 0.6059; 0.1258 0.1548 0.8620; 0.0477 0.4264 0.2168; 0.1877 0.4263 0.4527; 0.0588 0.4195 0.7656; 0.1957 0.4306 0.9941; 0.1217 0.6515 0.1061; 0.1175 0.6480 0.3517; 0.1143 0.6234 0.6111; 0.1194 0.6474 0.8653; 0.0513 0.9262 0.2130; 0.0557 0.9358 0.7454; 0.1948 0.9273 0.9971; 0.3750 0.0986 0.1065; 0.3766 0.1017 0.3506; 0.3750 0.1380 0.6066; 0.3733 0.1017 0.8624; 0.2987 0.3195 0.2169; 0.4406 0.3284 0.4389; 0.3093 0.3284 0.7743; 0.4514 0.3195 0.9959; 0.3750 0.5937 0.1065; 0.3680 0.5874 0.3472; 0.3749 0.5568 0.6066; 0.3819 0.5873 0.8658; 0.3020 0.8203 0.2076; 0.4480 0.8203 0.0052; 0.6243 0.1512 0.1074; 0.6242 0.1549 0.3511; 0.6281 0.1695 0.6071; 0.6337 0.1535 0.8605; 0.5541 0.4306 0.2190; 0.6911 0.4194 0.4474; 0.5623 0.4264 0.7600; 0.7021 0.4263 0.9964; 0.6282 0.6515 0.1069; 0.6305 0.6473 0.3479; 0.6356 0.6235 0.6018; 0.6324 0.6479 0.8615; 0.5550 0.9273 0.2160; 0.6942 0.9358 0.4672; 0.6987 0.9262 0.0002; 0.8750 0.0953 0.1065; 0.8711 0.1072 0.3518; 0.8750 0.1099 0.6066; 0.8789 0.1072 0.8612; 0.8051 0.3218 0.2215; 0.9388 0.3321 0.4822; 0.8111 0.3321 0.7308; 0.9448 0.3219 0.9917; 0.8750 0.6060 0.1065; 0.8724 0.6038 0.3546; 0.8750 0.6087 0.6065; 0.8775 0.6038 0.8584; 0.8065 0.8255 0.2375; 0.9377 0.8368 0.4764; 0.8122 0.8368 0.7369; 0.9435 0.8256 0.9754", "S": "0.2072 0.9240 0.4762; 0.4601 0.8060 0.4753; 0.2899 0.8059 0.7377; 0.5428 0.9240 0.7366"}}, "notes_on_the_results": {"doubts": ["In r²SCAN, the reversed state of the route with the layers changing roles relaxed to a structure nearer to the Pbcn phase. It ended 0.18 Å rms from the pure Pbcn phase, with 0 atoms over 0.7 Å from its sites, and 3% of the way to the polar phase.", "In LDA the band with the layers changing roles settled on another way than in r²SCAN+rVV10, so its top (129.4 meV per formula unit) isn't counted as this route's barrier."]}, "run_times": ["tighter r²SCAN+rVV10 relaxations of the phases in our DFT code, 5 runs (96 atoms): 72 to 98 s each on 8 vCPUs (AMD EPYC 9755).", "one route's r²SCAN+rVV10 relaxations and elastic bands in our DFT code, with starts and steps from PET-MAD, 4 runs (96 atoms): 912 to 3,297 s each on 8 vCPUs (AMD EPYC 9755).", "a search for paths with PET-MAD, and its r²SCAN+rVV10 saddles in our DFT code, 2 runs (96 atoms): 865 to 2,133 s each on 16 vCPUs (AMD EPYC 9755, Intel Xeon 6975P-C).", "r²SCAN+rVV10 single points in our DFT code, with a search for lower electronic states and Bader charges (96 atoms): 2,530 s on 8 vCPUs (AMD EPYC 9755).", "the phases, bands and saddle relaxed again in r²SCAN, in our DFT code, with steps from PET-MAD (96 atoms): 3,014 s on 8 vCPUs (AMD EPYC 9755).", "tighter r²SCAN relaxations of the phases in our DFT code (96 atoms): 342 s on 8 vCPUs (AMD EPYC 9755).", "r²SCAN single points in our DFT code, with a search for lower electronic states (96 atoms): 967 s on 8 vCPUs (AMD EPYC 9755).", "the phases, bands and saddle relaxed again in PBEsol, in our DFT code, with steps from PET-MAD (96 atoms): 2,271 s on 8 vCPUs (AMD EPYC 9755).", "tighter PBEsol relaxations of the phases in our DFT code (96 atoms): 302 s on 8 vCPUs (AMD EPYC 9755).", "PBEsol single points in our DFT code, with a search for lower electronic states (96 atoms): 220 s on 8 vCPUs (AMD EPYC 9755).", "the phases, bands and saddle relaxed again in LDA, in our DFT code, with steps from PET-MAD (96 atoms): 3,415 s on 8 vCPUs (AMD EPYC 9755).", "tighter LDA relaxations of the phases in our DFT code (96 atoms): 238 s on 8 vCPUs (AMD EPYC 9755).", "LDA single points in our DFT code, with a search for lower electronic states (96 atoms): 303 s on 8 vCPUs (AMD EPYC 9755).", "HSE06 single points in our DFT code, with a search for lower electronic states, 3 runs (96 atoms): 25 to 97 s each on one H100.", "r²SCAN+rVV10 single points in our DFT code, with a search for lower electronic states and Berry phases (96 atoms): 3,429 s on 8 vCPUs (AMD EPYC 9755).", "r²SCAN single points in our DFT code, with a search for lower electronic states and Berry phases (96 atoms): 2,221 s on 8 vCPUs (AMD EPYC 9755).", "PBEsol single points in our DFT code, with a search for lower electronic states and Berry phases (96 atoms): 923 s on 8 vCPUs (AMD EPYC 9755).", "LDA single points in our DFT code, with a search for lower electronic states and Berry phases (96 atoms): 1,081 s on 8 vCPUs (AMD EPYC 9755)."]}